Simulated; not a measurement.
{"formula": "SrIrSn3", "space_group": "I4mm", "property": "Mössbauer parameters", "of": {"nucleus": "119Sn"}, "method": {"name": "r²SCAN", "program": "dft", "known_error": "In our tests its isomer shifts missed 27 measured ones by 0.12 mm/s on average, and its splittings were typically a quarter off, and too large for tin(II)."}, "notes": ["The parameters are for atoms at rest. Velocities are for the γ ray of 23.87 keV. The splitting has the sign of eQVzz, for the excited level's tabulated quadrupole moment Q of −132 mb (Stone, IAEA, INDC(NDS)-0833, 2021). A site's number counts its element's sites in the structure's order.", "The isomer shift is against CaSnO₃ or SnO₂, from the density at the nucleus by a straight line that is fitted to the measured shifts of 27 sites. How well it ranks similar crystals hasn't been tested.", "Spin–orbit coupling is left out, which can move the gradients at and beside Ir and Sn. In our tests it moved some heavy elements' by next to nothing, and Bi's in Bi₂Se₃ by over half."], "values": {"sites": {"Sn1": {"isomer_shift_mm_per_s": 2.11, "quadrupole_splitting_mm_per_s": 1.38, "Vzz_1e21_V_per_m2": -16.7, "asymmetry": 0, "Vzz_axis": "along c (towards a neighbouring Ir)"}, "Sn2": {"isomer_shift_mm_per_s": 2.04, "quadrupole_splitting_mm_per_s": -2.18, "Vzz_1e21_V_per_m2": 25.9, "asymmetry": 0.31, "Vzz_axis": "at right angles to c"}}, "mean_isomer_shift_mm_per_s": 2.07}, "structure": {"cell": {"a": 4.827, "c": 11.069}, "sites": [["Sr", "2a", 0, 0, 0], ["Ir", "2a", 0, 0, 0.3461], ["Sn", "2a", 0, 0, 0.5761], ["Sn", "4b", 0, 0.5, 0.2499]], "relaxed_in": "r²SCAN", "starting_structure": "a calculated one from the Open Quantum Materials Database"}, "ground_state": {"method": "r²SCAN", "program": "dft", "energy_above_hull_meV_per_atom": 8, "magnetic_order": "none"}, "notes_on_the_results": {"notes": ["By Löwdin's projections, Sn1's valence shell holds 1.41 s and 2.69 p electrons, of which the p orbital along the axis of Vzz holds 0.95 electrons, and the two across it 0.87 each on average; Sn2's valence shell holds 1.42 s and 2.60 p electrons, of which the p orbital along the axis of Vzz holds 0.70 electrons, and the two across it 0.95 each on average. These counts move charge from anions to cations, so they compare only between sites with like neighbours, and to about 0.03 electron. In our tests such counts followed large changes of a gradient, but not always those of about 10%. In a few test crystals an s electron was worth about +3.6 mm/s of shift, and a p electron −0.4."]}, "run_times": {"this_property": ["r²SCAN single point with electric field gradients, 2 runs (5 atoms): 34 s (1,600 k-points) and 61 s (3,200 k-points) on 4 vCPUs (AMD EPYC).", "r²SCAN single point (5 atoms, 800 k-points): 21 s on 4 vCPUs (AMD EPYC).", "Together these used 7.7 vCPU-minutes."]}}